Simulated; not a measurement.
{"formula": "C12H9Br3N2Zn", "space_group": "P-1", "property": "band gap", "method": {"name": "HSE06, without phonons or spin–orbit coupling, but for the values that name the coupling", "program": "dft", "known_error": ""}, "notes": ["Coordinates of k are in the reciprocal axes of the conventional cell."], "values": {"band_gap_eV": 2.75, "gap_type": "indirect, but nearly direct", "valence_top_at": "zone-boundary point k = (0.5, 0.5, 0.5)", "conduction_bottom_at": "zone-boundary point k = (0.5, 0, 0.5)", "least_direct_gap_eV": 2.78, "least_direct_gap_at": "zone-boundary point k = (0.5, 0, 0.5)", "band_gap_with_spin_orbit_eV": 2.74}, "structure": {"cell": {"a": 7.6, "b": 8.677, "c": 10.874, "alpha": 88.53, "beta": 72.29, "gamma": 87.12}, "sites": [["N", "2i", 0.0494, 0.0209, 0.2396], ["N", "2i", 0.2503, 0.9415, -0.0003], ["H", "2i", 0.0285, 0.4383, 0.3582], ["H", "2i", 0.1361, 0.0329, 0.5859], ["H", "2i", 0.1606, 0.7644, 0.4999], ["H", "2i", 0.2306, 0.3658, 0.1398], ["H", "2i", 0.2626, 0.6554, 0.926], ["H", "2i", 0.3565, 0.1622, 0.9751], ["H", "2i", 0.3998, -0.007, 0.4223], ["H", "2i", 0.4385, 0.1106, 0.7889], ["H", "2i", 0.4237, 0.5522, 0.71], ["Zn", "2i", 0.105, 0.8091, 0.155], ["C", "2i", 0.034, 0.3207, 0.3256], ["C", "2i", 0.0582, 0.9406, 0.6429], ["C", "2i", 0.0707, 0.7914, 0.5961], ["C", "2i", 0.1479, 0.2808, 0.2035], ["C", "2i", 0.152, 0.1296, 0.1633], ["C", "2i", 0.2644, 0.0799, 0.0357], ["C", "2i", 0.3388, 0.7322, 0.8501], ["C", "2i", 0.3446, 0.8889, 0.8749], ["C", "2i", 0.4376, 0.9877, 0.775], ["C", "2i", 0.4289, 0.6735, 0.7286], ["C", "2i", 0.4708, 0.0708, 0.3459], ["C", "2i", 0.4742, 0.2276, 0.3679], ["Br", "2i", 0.1274, 0.3452, 0.8637], ["Br", "2i", 0.319, 0.6671, 0.2358], ["Br", "2i", 0.3471, 0.3045, 0.5347]], "relaxed_in": "r²SCAN+rVV10", "starting_structure": "a measured one from the Crystallography Open Database"}, "ground_state": {"method": "r²SCAN+rVV10", "program": "dft", "energy_above_hull_meV_per_atom": 248, "band_gap_eV": 2.07, "magnetic_order": "none"}, "notes_on_the_results": {"notes": ["The gap with spin–orbit coupling is HSE06's, less the 0.01 eV that the coupling takes from the gap in r²SCAN on this structure."]}, "run_times": {"this_property": ["HSE06 single point with band energies (54 atoms, 18 k-points, bands at 6 k-points): 37 s on 32 vCPUs (Intel Xeon).", "r²SCAN single point, 2 runs (54 atoms): 13 s (18 k-points) and 31 s (72 k-points) on 16 vCPUs (Intel Xeon).", "r²SCAN single point with band energies, 3 runs (54 atoms, 18 k-points): from 23 s (bands at 31 k-points) to 47 s (bands at 96 k-points) on 16 vCPUs (Intel Xeon), summing to 93 s.", "r²SCAN+SOC single point with band energies (54 atoms, 18 k-points, with a search for the band edges over many further k-points): 47 s on 16 vCPUs (Intel Xeon).", "Together these used 69 vCPU-minutes.", "Of these, the runs added for a study of the band edges with spin–orbit coupling (methods run: r²SCAN, r²SCAN+SOC) used 49 vCPU-minutes.", "A calculation may also rest on runs that weren't added for it."]}}